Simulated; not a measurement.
{"formula": "Mo3CrRh6", "space_group": "P2_1/m", "property": "orbital make-up of the electronic states", "method": {"name": "r²SCAN, with Löwdin's projections of the states", "program": "our DFT code", "known_error": "In our tests on 61 crystals, our DFT code and VASP agreed within 0.05 eV on a centre and 1 point on a share nine times in ten, but another choice of orbitals often changes a share by 10 to 60% of itself, and typically moves a centre by 0.1 eV, or by 0.3 for an early metal's d and 0.7 for a metal's p."}, "notes": ["Our DFT code projects the states on free atoms' orbitals, made orthogonal by Löwdin's method, and our own script averages over energy, so counts and shares are approximate.", "A shell's centre is the mean energy of the middle 80% of its filled states, over all its element's atoms, and its marks are the means around their 10% and 90% points. Its count includes its share of the bonds, so a formally empty shell has one too.", "Energies are from the Fermi level, and states are counted down to −12 eV, or −17 for Mo 4d and Cr 3d. A shell may have gaps between its marks, so its centre is a mean and needn't be a level. Weight in a distant band can pull a mark far out, and the centre too.", "Densities of states are of both spins, and are converged to about 5%, except beside narrow peaks and in dips. Those at the Fermi level are averaged over about 0.1 eV, so beside a steep edge they take in its tail.", "The rest of the states lies in shells that aren't named, such as most elements' outer s, or in no orbital, as between the atoms. Most metals' empty p shells aren't projected on, so their neighbours' counts and shares take in part of that weight.", "The remaining notes are on the crystal's structure and ground state.", "r²SCAN puts the magnetic metals Cr, Fe and Co too low in energy beside many of their compounds, so one that has been made can seem unstable, most of all where that element is among its competing phases.", "r²SCAN can give a metal moments that are too large, or that the real one lacks, and can choose the wrong order."], "caution": "The crystal's structure or ground state is in some doubt; see the notes after the results.", "values": {"filled_shells": {"Mo 4d": {"electrons_per_atom": 5.1, "centre_eV": -2.84, "lower_mark_eV": -5.4, "upper_mark_eV": -0.6}, "Cr 3d": {"electrons_per_atom": 4.9, "centre_eV": -2.17, "lower_mark_eV": -4.6, "upper_mark_eV": -0.6}, "Rh 4d": {"electrons_per_atom": 8.2, "centre_eV": -3.22, "lower_mark_eV": -5.3, "upper_mark_eV": -1.0}}, "states_at_the_fermi_level_per_eV_per_atom": 0.68, "mean_states_per_eV_per_atom_in_ranges_from_the_fermi_level": {"−1.5 to 0 eV": 1.05, "−0.3 to 0 eV": 0.73, "0 to 0.3 eV": 0.71, "0 to 1.5 eV": 0.85}, "shares_at_the_fermi_level_percent": {"Rh 4d": 48, "Mo 4d": 31, "Cr 3d": 11, "the rest": 9}, "states_at_the_fermi_level_per_eV_per_atom_of_its_element": {"Mo 4d": 0.71, "Cr 3d": 0.75, "Rh 4d": 0.55}}, "structure": {"cell": {"a": 7.237, "b": 4.351, "c": 9.447, "beta": 108.65}, "sites": [["Mo", "2e", 0.1003, 0.25, 0.2336], ["Mo", "2e", 0.2974, 0.25, 0.0322], ["Mo", "2e", 0.6924, 0.25, 0.6313], ["Cr", "2e", 0.9007, 0.25, 0.431], ["Rh", "2e", 0.0956, 0.25, 0.7286], ["Rh", "2e", 0.293, 0.25, 0.5326], ["Rh", "2e", 0.502, 0.25, 0.3313], ["Rh", "2e", 0.5003, 0.25, 0.8324], ["Rh", "2e", 0.7015, 0.25, 0.1358], ["Rh", "2e", 0.8975, 0.25, 0.9323]], "relaxed_in": "r²SCAN", "starting_structure": "a calculated one from the Alexandria database"}, "ground_state": {"method": "r²SCAN", "program": "our DFT code", "energy_above_hull_meV_per_atom": 34, "magnetic_order": "antiferromagnetic"}, "notes_on_the_results": {"notes": ["Within 1.5 eV of the Fermi level the density of states, per eV and atom and averaged over about 0.1 eV, is highest (1.37) at −1.05 eV. Within 1.5 eV of the Fermi level it is lowest (0.67) at +0.05 eV.", "The remaining notes are on the crystal's structure and ground state.", "A non-collinear magnetic order, of which none was calculated, is likely to be lower.", "In its magnetic order, a distortion shifts atoms by up to 0.03 Å, which is averaged out in the structure that is given."]}, "run_times": {"this_property": ["Our DFT code, r²SCAN single point with density of states (40 atoms, 100 k-points, 648-point k-mesh for the density of states, spin-polarised): 27 min on 16 vCPUs (Intel Xeon)."]}}